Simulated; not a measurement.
{"formula": "FeSc2NpO8", "space_group": "Cmmm", "property": "band gap", "method": {"name": "HSE06, without phonons or spin–orbit coupling, but for the values that name the coupling", "program": "dft", "known_error": "In our tests on 44 magnetic insulators of 3d metals, HSE06 missed the measured gap, mostly an edge of absorption, by 0.7 eV on average, and was usually too wide."}, "notes": ["Whether the gap is direct is judged in the zone of the magnetic cell, which is twice as large as the crystal's primitive cell and folds its bands.", "That is with the moments along c, and is only an estimate, since a magnet's band edges may be other states in the two methods.", "The remaining notes are on the crystal's structure and ground state.", "r²SCAN+U can choose the wrong magnetic order, or give one to a crystal that really has none."], "structure": {"cell": {"a": 6.608, "b": 6.865, "c": 6.446}, "sites": [["Fe", "2a", 0, 0, 0], ["Sc", "4l", 0, 0.5, 0.2315], ["Np", "2d", 0, 0, 0.5], ["O", "4g", 0.2948, 0, 0], ["O", "4h", 0.2998, 0, 0.5], ["O", "8n", 0, 0.1887, 0.2578]], "relaxed_in": "r²SCAN+U (U = 2.5 eV on Fe)", "starting_structure": "a calculated one from the Alexandria database"}, "values": {"band_gap_eV": 2.45, "gap_type": "indirect", "least_direct_gap_eV": 2.5, "band_gap_with_spin_orbit_eV": 2.3, "sizes_of_the_largest_moments_within_atomic_spheres_μB": {"Fe": 4.0, "O": 0.11}}, "ground_state": {"method": "r²SCAN+U", "program": "dft", "energy_above_hull_meV_per_atom": 89, "band_gap_eV": 0.92, "band_gap_with_spin_orbit_eV": 0.76, "magnetic_order": "antiferromagnetic"}, "notes_on_the_results": {"notes": ["The gap with spin–orbit coupling is HSE06's, less the 0.15 eV that the coupling takes from the gap in r²SCAN+U on this structure."]}, "run_times": {"this_property": ["HSE06 single point with band energies (24 atoms, 30 k-points, bands at 7 k-points, spin-polarised): 19 min on 16 vCPUs (Intel Xeon)."]}}